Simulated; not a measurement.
{"series": "Exchange of hydroxide, oxide or water for Cl⁻, and a proton, to give Ge(IV) with 2 × chloride, at a net charge of q", "what_changes": "the net charge q, by protons", "about": "These values are gathered from the members' own records, and the series may have further members that aren't given here. A pair of members is compared in the methods that have both. The methods disagree on it if two put it in opposite orders, each by more than any stated margin, and it's otherwise too close to tell if one is within that margin. Signs are counted likewise. A percentage is null where the mean size is within the margin. Agreement between methods doesn't show that they're right.", "quantities": [{"quantity": "log₁₀ K of exchange, with no outer waters", "methods_and_checks": ["Single points in def2-TZVPD and SMD water, with any CCSD(T) in a local approximation (DLPNO) and near its basis limit, on B3LYP-D4's structures and vibrations of the lowest forms that a learned potential proposed, at 25 °C. Each species' form was chosen by ωB97M-V, allowing for outer waters, and so needn't be its lowest without them, or in another method. We found too few measured constants of this sort to check it. As a rough guide, this is the check of our binding constants. Against 553 binding constants that were measured, or follow from measured constants, ωB97M-V's values with no outer waters were 9.3 powers of ten off on average (185% of their mean size), with a mean error of +9.3."], "members": [{"member": "q = 0", "note": "[GeCl(OH)₃] + Cl⁻ + H⁺ ⇌ [GeCl₂(OH)₂(H₂O)].", "ωB97M-V": -1.3, "PBE0-D3(BJ)": 1.6, "r²SCAN-D4": 1.5, "LC-ωPBE-D3(BJ)": 0.8, "CCSD(T)": -0.2}, {"member": "q = −1", "note": "[GeCl(OH)₄]⁻ + Cl⁻ + H⁺ ⇌ [GeCl₂(OH)₃]⁻ + H₂O.", "ωB97M-V": 5.6, "PBE0-D3(BJ)": 9.1, "r²SCAN-D4": 7.7, "LC-ωPBE-D3(BJ)": 8.9, "CCSD(T)": 8.6}], "agreement": {"margin": 0.5, "all methods": {"on_each_member's_sign": {"agree": 1, "disagree": 1}, "on_each_pair's_order": {"agree": 1, "disagree": 0}}, "PBE0-D3(BJ) against ωB97M-V": {"on_each_member's_sign": {"agree": 1, "disagree": 1}, "on_each_pair's_order": {"agree": 1, "disagree": 0}, "mean_difference": 3.2, "mean_absolute_difference_as_percent_of_the_mean_size": 92.8, "mean_absolute_difference_in_changes_between_members_as_percent_of_their_mean_size": 8.7}, "r²SCAN-D4 against ωB97M-V": {"on_each_member's_sign": {"agree": 1, "disagree": 1}, "on_each_pair's_order": {"agree": 1, "disagree": 0}, "mean_difference": 2.45, "mean_absolute_difference_as_percent_of_the_mean_size": 71.0, "mean_absolute_difference_in_changes_between_members_as_percent_of_their_mean_size": 10.1}, "LC-ωPBE-D3(BJ) against ωB97M-V": {"on_each_member's_sign": {"agree": 1, "disagree": 1}, "on_each_pair's_order": {"agree": 1, "disagree": 0}, "mean_difference": 2.7, "mean_absolute_difference_as_percent_of_the_mean_size": 78.3, "mean_absolute_difference_in_changes_between_members_as_percent_of_their_mean_size": 17.4}, "CCSD(T) against ωB97M-V": {"on_each_member's_sign": {"agree": 1, "disagree": 0, "too_close_to_tell": 1}, "on_each_pair's_order": {"agree": 1, "disagree": 0}, "mean_difference": 2.05, "mean_absolute_difference_as_percent_of_the_mean_size": 59.4, "mean_absolute_difference_in_changes_between_members_as_percent_of_their_mean_size": 27.5}}}, {"quantity": "the product's shortest bond from the centre to that ligand, in Å", "methods_and_checks": ["B3LYP-D4 in C-PCM water, with no outer waters. Each species' form was chosen by ωB97M-V, allowing for outer waters, and so needn't be its lowest without them, or in another method."], "members": [{"member": "q = 0", "note": "In [GeCl₂(OH)₂(H₂O)].", "B3LYP-D4": 2.181}, {"member": "q = −1", "note": "In [GeCl₂(OH)₃]⁻.", "B3LYP-D4": 2.252}]}]}